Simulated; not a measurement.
{"material": "amorphous SiO₂/largely crystalline HfO₂ with an oxide layer of 75% Nb and 25% Ge", "family": "dipole layers between amorphous silica and largely crystalline hafnia", "design": {"dopant": "Ge", "codopant": "Nb", "share": 75}, "added_cations_1e14_per_cm2": {"Ge": 1.81, "Nb": 5.44}, "method": "Learned potentials made this structure. NEP89 quenched the two films, and PET-MAD relaxed them, and then, with every mass set to 25 u, melted the middle of the stack at 5000 K, held it at 3200 K for 4.5 ps, cooled it to 1400 K in 9 ps and then to 100 K, and relaxed it. r²SCAN at 500 eV (PAW, Γ point, dipole correction) then relaxed it for up to 12 steps, towards 0.12 eV/Å. Atoms tagged 0 stayed where the potentials put them, and those tagged 2 moved as one body. The undoped stacks' and crystalline oxides' values were calculated beforehand in the DFT code, with the same PAW files. A threshold shift is the vacuum step of a blank, which is the same stack with a layer of HfO₂, less this stack's.", "check_against_measurements": "This method missed its check: for six elements, differences between mean shifts were 0.32 V off, where 0.25 was allowed and predicting no change gives 0.44. That supports a large change's direction, and not its size. The other quantities are unchecked. No measured shift was compared for Ge. No measured shift was compared for Nb.", "limits": "There is no silicon channel, gate metal or fixed charge, and the layer was put at the interface by hand. The potentials have no explicit long-range electrostatics. PET-MAD's energies favour large dipoles more than r²SCAN's do, so it probably exaggerates differences between layers. The slab's free faces can set its gap. The melt's height is fixed by an assumed volume for each oxide, which the added thickness mostly repeats.", "note": "This is one small glass. Its step scatters from glass to glass by 0.6 to 1.2 V, depending on the layer, so only the mean of many is a prediction. A state's shares are as the DFT code divides it among the atoms, and another division would give other shares.", "zero_of_the_shifts": "The blank only adds HfO₂ to HfO₂, which should shift nothing, yet its vacuum step lies 0.26 ± 0.05 V from that of the stack with no layer, for an unknown cause. So the zero of these shifts is unsure by about that much, and those from the blank were mostly more negative than the measured ones. This layer's mean shift is negative from the blank and positive from the stack with no layer, so the calculation doesn't show which way it moves a threshold.", "threshold_shift_of_all_cells_V": {"mean": -0.16, "standard_error": 0.061, "cells": 126, "mean_from_the_stack_with_no_layer": 0.1}, "r2SCAN": {"vacuum_step_hafnia_less_silica_eV": -1.017, "slab_gap_eV": 3.048, "highest_filled_state_shares": {"Si": 0.0, "O": 0.95, "Hf": 0.05, "Nb": 0.0, "Ge": 0.0}, "lowest_empty_state_shares": {"Si": 0.0, "O": 0.32, "Hf": 0.07, "Nb": 0.62, "Ge": 0.0}, "threshold_shift_V": -0.609, "largest_force_left_eV_per_angstrom": 0.104, "dopants": {"Ge": {"effective_coordination_number": 4.43, "oxygen_bond_angstrom": 1.785, "share_of_its_oxygens_on_Si": 0.33, "share_of_its_oxygens_on_Hf": 0.44}, "Nb": {"effective_coordination_number": 4.58, "oxygen_bond_angstrom": 1.91, "share_of_its_oxygens_on_Si": 0.11, "share_of_its_oxygens_on_Hf": 0.74}}, "Si_O_Si_bridges": 44, "oxygens_on_one_Si": 8, "O_O_bonds": 0}, "structure_from_the_learned_potentials": {"cell_angstrom": [10.5, 10.5, 30.0], "elements": "Si Si O O Si O O Si O Si Si Si O O O O Si Si O O O O Si O O O O O Si O Si O O O O O Si O Si O Si O O O O O O O O O Si O Si Si Si Si O Si O O O O O Si Si O O O O O O Si O O O O O O Hf O O O O O Hf O O Hf O Hf O O Hf O O O Hf Hf O Hf Hf O O Hf O O O O Hf Hf O Hf Hf Hf O O O O Hf O O O O O O O Hf O Hf Hf O O Hf O O O O Hf Hf Hf O Hf O O O O Nb Nb O O O Nb O O Ge O O O O Nb O O O O O Nb Nb O O Ge O", "tags": "100111101110010111010010101001011010100111000111111010001110000100111010112212212112222221111121121222211212222121211112221111112122212121211122111111111111111111111111111", "positions_angstrom": [[5.46, 6.213, 13.699], [10.06, 7.42, 6.485], [2.42, 7.739, 7.623], [3.498, 8.175, 9.977], [1.592, 1.835, 14.77], [0.551, 3.461, 9.609], [6.179, 5.819, 10.136], [6.4, 3.985, 7.031], [6.119, 0.213, 11.169], [2.816, 1.847, 11.995], [8.306, 2.554, 11.378], [7.18, 6.887, 6.178], [9.618, 8.591, 7.537], [4.433, 1.956, 12.118], [2.889, 2.609, 8.547], [0.63, 9.611, 10.151], [0.51, 3.594, 11.232], [7.578, 5.068, 9.656], [6.654, 5.325, 6.089], [0.04, 5.105, 11.602], [2.307, 5.9, 5.828], [6.117, 7.909, 5.448], [4.876, 5.284, 11.005], [0.992, 3.598, 7.021], [4.344, 4.029, 10.136], [8.722, 7.001, 5.619], [9.788, 7.704, 11.443], [6.251, 1.048, 8.595], [8.091, 9.01, 7.901], [4.535, 0.535, 17.482], [3.432, 8.661, 8.473], [2.344, 0.907, 10.759], [2.336, 1.28, 13.441], [0.709, 1.144, 8.469], [7.878, 3.983, 10.796], [4.889, 4.062, 7.601], [10.174, 6.356, 10.622], [2.571, 5.163, 8.302], [4.986, 8.916, 6.073], [1.148, 6.711, 9.973], [1.627, 0.198, 9.47], [7.01, 6.68, 13.608], [0.806, 8.001, 5.581], [0.138, 6.085, 7.246], [6.625, 2.439, 6.45], [4.316, 7.381, 13.641], [8.259, 1.41, 10.238], [5.402, 5.584, 15.202], [9.854, 2.632, 11.877], [8.906, 6.026, 9.659], [2.47, 7.232, 10.792], [2.778, 10.134, 8.466], [0.403, 8.877, 11.588], [1.266, 2.675, 8.356], [3.678, 4.028, 8.667], [6.469, 0.862, 6.97], [3.48, 6.086, 11.231], [5.867, 1.231, 12.439], [5.911, 0.549, 13.902], [7.447, 4.266, 8.23], [7.717, 10.283, 6.914], [4.834, 8.659, 7.679], [3.55, 8.438, 5.386], [7.061, 0.392, 9.857], [1.484, 5.181, 7.076], [7.299, 7.582, 7.664], [1.997, 3.25, 11.792], [7.751, 9.492, 9.405], [7.164, 2.224, 12.479], [5.354, 0.035, 6.045], [1.83, 8.138, 11.994], [2.321, 7.546, 6.008], [5.024, 7.626, 20.933], [5.619, 2.448, 19.086], [3.565, 4.225, 24.563], [6.01, 7.719, 24.61], [10.402, 0.469, 20.979], [6.33, 5.967, 22.798], [7.447, 0.719, 23.078], [2.596, 6.054, 18.725], [3.609, 5.964, 22.602], [0.367, 2.456, 19.095], [0.533, 4.538, 17.065], [8.864, 9.467, 22.601], [7.448, 4.218, 23.084], [8.818, 7.72, 24.559], [3.564, 0.72, 24.553], [2.199, 7.716, 23.08], [6.006, 0.715, 24.603], [7.944, 5.818, 15.109], [2.844, 2.117, 18.838], [2.463, 7.615, 20.909], [8.971, 9.623, 20.446], [7.091, 1.024, 17.07], [8.812, 0.721, 24.555], [7.635, 9.096, 18.775], [1.148, 7.537, 19.088], [10.112, 5.967, 24.187], [10.134, 7.862, 20.381], [2.199, 4.218, 23.084], [4.864, 9.465, 24.182], [6.329, 2.469, 22.796], [1.084, 9.468, 22.8], [4.297, 5.651, 16.927], [7.951, 6.967, 16.627], [6.009, 4.214, 24.614], [5.175, 2.418, 16.019], [8.858, 2.472, 22.602], [4.861, 5.966, 24.19], [2.196, 0.719, 23.082], [3.608, 2.475, 22.604], [9.064, 6.03, 20.534], [7.45, 7.717, 23.084], [4.013, 2.418, 20.52], [1.08, 5.967, 22.793], [2.444, 0.732, 20.94], [1.145, 3.388, 14.502], [7.668, 7.806, 20.988], [6.587, 4.333, 19.37], [8.816, 4.225, 24.56], [3.612, 9.465, 22.598], [1.079, 2.468, 22.793], [3.266, 3.969, 17.365], [0.052, 7.722, 17.482], [2.487, 4.16, 20.733], [2.514, 5.964, 15.403], [8.852, 8.644, 17.075], [0.224, 5.464, 19.624], [10.111, 9.467, 24.189], [1.532, 4.069, 18.817], [0.76, 7.715, 24.61], [0.755, 0.719, 24.611], [4.861, 2.468, 24.189], [7.636, 6.194, 19.108], [0.759, 4.215, 24.61], [7.839, 4.406, 20.944], [3.568, 7.718, 24.552], [3.637, 9.441, 20.474], [10.11, 2.468, 24.187], [3.752, 5.939, 20.494], [7.93, 3.805, 15.364], [6.25, 0.462, 19.017], [6.335, 9.466, 22.79], [8.858, 5.969, 22.601], [9.902, 5.887, 14.685], [6.518, 9.223, 16.154], [0.907, 0.721, 19.493], [6.324, 7.677, 19.546], [10.436, 9.897, 12.73], [3.889, 9.819, 15.092], [5.0, 4.286, 20.688], [5.566, 0.137, 15.758], [7.987, 3.285, 18.27], [10.009, 10.162, 18.638], [0.084, 9.793, 14.465], [2.432, 1.717, 16.124], [9.163, 9.298, 15.27], [5.292, 5.066, 12.548], [0.277, 0.931, 15.017], [0.896, 5.031, 15.378], [1.388, 8.661, 14.848], [2.083, 9.442, 19.11], [3.877, 7.648, 16.664], [7.501, 0.478, 20.656], [5.164, 9.149, 19.024], [3.202, 8.131, 15.022], [7.017, 2.96, 16.736], [4.88, 0.584, 20.583], [5.141, 6.206, 18.874], [3.756, 2.171, 17.185], [5.999, 4.515, 17.348]]}, "structure_after_r2SCAN": {"cell_angstrom": [10.5, 10.5, 30.0], "elements": "Si Si O O Si O O Si O Si Si Si O O O O Si Si O O O O Si O O O O O Si O Si O O O O O Si O Si O Si O O O O O O O O O Si O Si Si Si Si O Si O O O O O Si Si O O O O O O Si O O O O O O Hf O O O O O Hf O O Hf O Hf O O Hf O O O Hf Hf O Hf Hf O O Hf O O O O Hf Hf O Hf Hf Hf O O O O Hf O O O O O O O Hf O Hf Hf O O Hf O O O O Hf Hf Hf O Hf O O O O Nb Nb O O O Nb O O Ge O O O O Nb O O O O O Nb Nb O O Ge O", "tags": "100111101110010111010010101001011010100111000111111010001110000100111010112212212112222221111121121222211212222121211112221111112122212121211122111111111111111111111111111", "positions_angstrom": [[5.438, 6.053, 13.734], [10.06, 7.42, 6.485], [2.42, 7.739, 7.623], [3.503, 8.151, 9.965], [1.577, 1.649, 14.778], [0.57, 3.443, 9.628], [6.197, 5.773, 10.164], [6.4, 3.985, 7.031], [6.116, 0.188, 11.172], [2.816, 1.776, 12.02], [8.312, 2.508, 11.394], [7.18, 6.887, 6.178], [9.618, 8.591, 7.537], [4.432, 1.884, 12.173], [2.889, 2.609, 8.547], [0.636, 9.593, 10.155], [0.527, 3.545, 11.253], [7.591, 5.028, 9.673], [6.654, 5.325, 6.089], [0.066, 5.06, 11.616], [2.307, 5.9, 5.828], [6.117, 7.909, 5.448], [4.89, 5.228, 11.017], [0.992, 3.598, 7.021], [4.345, 3.992, 10.131], [8.722, 7.001, 5.619], [9.808, 7.651, 11.424], [6.251, 1.048, 8.595], [8.091, 9.01, 7.901], [4.502, 0.326, 17.486], [3.432, 8.661, 8.473], [2.355, 0.886, 10.747], [2.312, 1.14, 13.425], [0.709, 1.144, 8.469], [7.887, 3.935, 10.807], [4.889, 4.062, 7.601], [10.201, 6.301, 10.621], [2.571, 5.163, 8.302], [4.986, 8.916, 6.073], [1.17, 6.66, 9.967], [1.62, 0.19, 9.468], [6.978, 6.54, 13.629], [0.806, 8.001, 5.581], [0.138, 6.085, 7.246], [6.625, 2.439, 6.45], [4.302, 7.225, 13.671], [8.261, 1.377, 10.246], [5.359, 5.393, 15.213], [9.862, 2.588, 11.886], [8.932, 5.964, 9.662], [2.491, 7.193, 10.782], [2.778, 10.134, 8.466], [0.417, 8.827, 11.58], [1.266, 2.675, 8.356], [3.678, 4.028, 8.667], [6.469, 0.862, 6.97], [3.512, 6.06, 11.221], [5.878, 1.172, 12.469], [5.95, 0.463, 13.92], [7.447, 4.266, 8.23], [7.717, 10.283, 6.914], [4.834, 8.659, 7.679], [3.55, 8.438, 5.386], [7.051, 0.377, 9.86], [1.484, 5.181, 7.076], [7.299, 7.582, 7.664], [2.004, 3.19, 11.832], [7.737, 9.479, 9.401], [7.17, 2.176, 12.495], [5.354, 0.035, 6.045], [1.846, 8.094, 11.98], [2.321, 7.546, 6.008], [4.889, 7.386, 20.963], [5.517, 2.222, 19.129], [3.418, 3.969, 24.578], [5.863, 7.463, 24.626], [10.266, 0.224, 20.991], [6.182, 5.711, 22.814], [7.299, 0.463, 23.094], [2.48, 5.828, 18.727], [3.462, 5.708, 22.618], [0.272, 2.202, 19.046], [0.456, 4.396, 17.07], [8.716, 9.211, 22.617], [7.3, 3.962, 23.1], [8.67, 7.464, 24.575], [3.416, 0.464, 24.569], [2.051, 7.46, 23.096], [5.858, 0.459, 24.619], [7.972, 5.649, 15.074], [2.78, 1.906, 18.834], [2.317, 7.37, 20.918], [8.843, 9.374, 20.471], [7.056, 0.865, 17.13], [8.664, 0.465, 24.57], [7.509, 8.846, 18.796], [1.003, 7.276, 19.111], [9.964, 5.711, 24.203], [9.973, 7.611, 20.378], [2.051, 3.962, 23.1], [4.716, 9.209, 24.197], [6.181, 2.213, 22.812], [0.936, 9.212, 22.816], [4.22, 5.444, 16.922], [7.914, 6.761, 16.61], [5.862, 3.958, 24.629], [5.139, 2.213, 16.043], [8.71, 2.216, 22.618], [4.713, 5.71, 24.205], [2.048, 0.463, 23.098], [3.461, 2.219, 22.619], [8.932, 5.775, 20.546], [7.303, 7.461, 23.099], [3.898, 2.192, 20.544], [0.932, 5.711, 22.808], [2.301, 0.492, 20.94], [1.164, 3.216, 14.549], [7.521, 7.562, 21.014], [6.448, 4.123, 19.395], [8.668, 3.969, 24.575], [3.464, 9.209, 22.613], [0.931, 2.212, 22.808], [3.175, 3.756, 17.335], [-0.05, 7.52, 17.492], [2.352, 3.917, 20.731], [2.499, 5.819, 15.44], [8.752, 8.463, 17.081], [0.105, 5.215, 19.64], [9.963, 9.21, 24.205], [1.424, 3.828, 18.812], [0.613, 7.459, 24.625], [0.607, 0.463, 24.627], [4.713, 2.212, 24.204], [7.519, 5.974, 19.122], [0.611, 3.959, 24.626], [7.701, 4.164, 20.955], [3.42, 7.462, 24.568], [3.497, 9.212, 20.487], [9.962, 2.212, 24.202], [3.611, 5.702, 20.511], [7.893, 3.655, 15.379], [6.134, 0.232, 19.036], [6.187, 9.21, 22.806], [8.71, 5.713, 22.617], [9.927, 5.719, 14.648], [6.565, 9.097, 16.173], [0.767, 0.467, 19.497], [6.195, 7.447, 19.578], [10.443, 9.802, 12.754], [3.929, 9.657, 15.09], [4.866, 4.061, 20.719], [5.574, -0.007, 15.769], [7.904, 3.142, 18.299], [9.865, 9.926, 18.638], [0.078, 9.619, 14.485], [2.427, 1.46, 16.112], [9.165, 9.08, 15.272], [5.268, 4.934, 12.554], [0.253, 0.763, 15.02], [0.892, 4.866, 15.394], [1.403, 8.522, 14.873], [1.937, 9.196, 19.128], [3.911, 7.472, 16.686], [7.362, 0.21, 20.683], [5.028, 8.919, 19.053], [3.216, 7.977, 15.061], [6.977, 2.804, 16.756], [4.741, 0.35, 20.591], [5.022, 5.967, 18.905], [3.705, 1.963, 17.199], [5.882, 4.294, 17.371]]}, "run_times": ["melt and quench of 2 cells with the learned potential PET-MAD, 64 runs (171 atoms): 3,231 to 6,951 s each on 4 vCPUs (AMD EPYC).", "r²SCAN relaxation, 127 runs (171 atoms): 97 to 907 s each on 16 vCPUs (AMD EPYC, Intel Xeon).", "HSE06 single point, 4 runs (171 atoms): 388 to 1,281 s each on 16 vCPUs (AMD EPYC, Intel Xeon)."]}